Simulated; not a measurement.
{"series": "The cleavage of fcc Ir", "what_changes": "the plane", "about": "These values are gathered from the members' own records, and the series may have further members that aren't given here. A pair of members is compared in the methods that have both. The methods disagree on it if two put it in opposite orders, each by more than any stated margin, and it's otherwise too close to tell if one is within that margin. Signs are counted likewise. A percentage is null where the mean size is within the margin. Agreement between methods doesn't show that they're right.", "quantities": [{"quantity": "the lowest relaxed work of separation, in J/m²", "methods_and_checks": ["The work of separation is the energy to part the crystal at a cut, per unit area, and so is the sum of the two new faces' energies. The rigid one moves the two sides apart with no atom relaxed, and the traction is its slope with the opening. r²SCAN relaxed a member in VASP 6.6.1 (a patched build), and any other functional is a single point on its structures, strained to its own lattice but for HSE06 and r²SCAN+rVV10. The main method missed its check against published measurements, most of them taken from abstracts or at second hand: Griffith's toughness was off by 64% (1.3 MPa√m) at the median of 12 measured planes of metallic crystals, and too low in 9, as plastic flow adds to the real one, and the order was right in 60% of the pairs whose measurements differ by over 30%. The plane of lowest toughness was one that is seen to cleave most readily in 36 of 47 crystals."], "members": [{"member": "(1 1 1)", "r2SCAN": 5.05, "PBEsol": 5.34, "RPBE": 4.16, "r2SCAN+rVV10": 5.9}, {"member": "(1 0 0)", "r2SCAN": 6.35, "PBEsol": 6.65, "RPBE": 5.31, "r2SCAN+rVV10": 7.21}, {"member": "(1 1 0)", "note": "From either of two starts, a single point for PBEsol's value kept under half the moments of the state that it repeats, so it may be another magnetic state's. From either of two starts, a single point for RPBE's value kept under half the moments of the state that it repeats, so it may be another magnetic state's. r²SCAN gave the host's atoms at the faces moments of up to 0.61 μB, though the crystal isn't a magnet. It tends to overstate metals' magnetism.", "r2SCAN": 6.21, "PBEsol": 6.6, "RPBE": 5.16, "r2SCAN+rVV10": 7.14}, {"member": "(3 1 1)", "r2SCAN": 6.27, "PBEsol": 6.66, "RPBE": 5.24, "r2SCAN+rVV10": 7.16}, {"member": "(2 1 0)", "r2SCAN": 6.51, "PBEsol": 6.94, "RPBE": 5.46, "r2SCAN+rVV10": 7.43}, {"member": "(2 1 1)", "r2SCAN": 6.0, "PBEsol": 6.37, "RPBE": 4.99, "r2SCAN+rVV10": 6.9}, {"member": "(3 1 0)", "r2SCAN": 6.57, "PBEsol": 6.97, "RPBE": 5.5, "r2SCAN+rVV10": 7.48}], "agreement": {"margin": 0.03, "all methods": {"on_each_member's_sign": {"agree": 7, "disagree": 0}, "on_each_pair's_order": {"agree": 18, "disagree": 0, "too_close_to_tell": 3}}, "PBEsol against r2SCAN": {"on_each_member's_sign": {"agree": 7, "disagree": 0}, "on_each_pair's_order": {"agree": 19, "disagree": 0, "too_close_to_tell": 2}, "mean_difference": 0.367, "mean_absolute_difference_as_percent_of_the_mean_size": 6.0, "mean_absolute_difference_in_changes_between_members_as_percent_of_their_mean_size": 11.2}, "RPBE against r2SCAN": {"on_each_member's_sign": {"agree": 7, "disagree": 0}, "on_each_pair's_order": {"agree": 21, "disagree": 0}, "mean_difference": -1.02, "mean_absolute_difference_as_percent_of_the_mean_size": 16.6, "mean_absolute_difference_in_changes_between_members_as_percent_of_their_mean_size": 11.2}, "r2SCAN+rVV10 against r2SCAN": {"on_each_member's_sign": {"agree": 7, "disagree": 0}, "on_each_pair's_order": {"agree": 20, "disagree": 0, "too_close_to_tell": 1}, "mean_difference": 0.894, "mean_absolute_difference_as_percent_of_the_mean_size": 14.6, "mean_absolute_difference_in_changes_between_members_as_percent_of_their_mean_size": 6.6}}}, {"quantity": "the rigid work of separation, in J/m²", "methods_and_checks": ["The work of separation is the energy to part the crystal at a cut, per unit area, and so is the sum of the two new faces' energies. The rigid one moves the two sides apart with no atom relaxed, and the traction is its slope with the opening. r²SCAN relaxed a member in VASP 6.6.1 (a patched build), and any other functional is a single point on its structures, strained to its own lattice but for HSE06 and r²SCAN+rVV10. The main method missed its check against published measurements, most of them taken from abstracts or at second hand: Griffith's toughness was off by 64% (1.3 MPa√m) at the median of 12 measured planes of metallic crystals, and too low in 9, as plastic flow adds to the real one, and the order was right in 60% of the pairs whose measurements differ by over 30%. The plane of lowest toughness was one that is seen to cleave most readily in 36 of 47 crystals."], "members": [{"member": "(1 1 1)", "r2SCAN": 5.13, "PBEsol": 5.42, "RPBE": 4.22, "r2SCAN+rVV10": 6.0}, {"member": "(1 0 0)", "r2SCAN": 6.64, "PBEsol": 6.91, "RPBE": 5.55, "r2SCAN+rVV10": 7.52}, {"member": "(1 1 0)", "note": "From either of two starts, a single point for PBEsol's value kept under half the moments of the state that it repeats, so it may be another magnetic state's. From either of two starts, a single point for RPBE's value kept under half the moments of the state that it repeats, so it may be another magnetic state's. r²SCAN gave the host's atoms at the faces moments of up to 0.61 μB, though the crystal isn't a magnet. It tends to overstate metals' magnetism.", "r2SCAN": 6.78, "PBEsol": 7.17, "RPBE": 5.7, "r2SCAN+rVV10": 7.69}, {"member": "(3 1 1)", "r2SCAN": 6.75, "PBEsol": 7.1, "RPBE": 5.64, "r2SCAN+rVV10": 7.66}, {"member": "(2 1 0)", "r2SCAN": 7.15, "PBEsol": 7.55, "RPBE": 6.0, "r2SCAN+rVV10": 8.07}, {"member": "(2 1 1)", "r2SCAN": 6.34, "PBEsol": 6.7, "RPBE": 5.28, "r2SCAN+rVV10": 7.26}, {"member": "(3 1 0)", "r2SCAN": 7.12, "PBEsol": 7.5, "RPBE": 5.97, "r2SCAN+rVV10": 8.04}], "agreement": {"margin": 0.03, "all methods": {"on_each_member's_sign": {"agree": 7, "disagree": 0}, "on_each_pair's_order": {"agree": 19, "disagree": 0, "too_close_to_tell": 2}}, "PBEsol against r2SCAN": {"on_each_member's_sign": {"agree": 7, "disagree": 0}, "on_each_pair's_order": {"agree": 19, "disagree": 0, "too_close_to_tell": 2}, "mean_difference": 0.349, "mean_absolute_difference_as_percent_of_the_mean_size": 5.3, "mean_absolute_difference_in_changes_between_members_as_percent_of_their_mean_size": 8.0}, "RPBE against r2SCAN": {"on_each_member's_sign": {"agree": 7, "disagree": 0}, "on_each_pair's_order": {"agree": 19, "disagree": 0, "too_close_to_tell": 2}, "mean_difference": -1.08, "mean_absolute_difference_as_percent_of_the_mean_size": 16.4, "mean_absolute_difference_in_changes_between_members_as_percent_of_their_mean_size": 12.0}, "r2SCAN+rVV10 against r2SCAN": {"on_each_member's_sign": {"agree": 7, "disagree": 0}, "on_each_pair's_order": {"agree": 19, "disagree": 0, "too_close_to_tell": 2}, "mean_difference": 0.904, "mean_absolute_difference_as_percent_of_the_mean_size": 13.8, "mean_absolute_difference_in_changes_between_members_as_percent_of_their_mean_size": 3.1}}}, {"quantity": "the peak of the rigid traction, in GPa", "methods_and_checks": ["The work of separation is the energy to part the crystal at a cut, per unit area, and so is the sum of the two new faces' energies. The rigid one moves the two sides apart with no atom relaxed, and the traction is its slope with the opening. r²SCAN relaxed a member in VASP 6.6.1 (a patched build), and any other functional is a single point on its structures, strained to its own lattice but for HSE06 and r²SCAN+rVV10. The main method missed its check against published measurements, most of them taken from abstracts or at second hand: Griffith's toughness was off by 64% (1.3 MPa√m) at the median of 12 measured planes of metallic crystals, and too low in 9, as plastic flow adds to the real one, and the order was right in 60% of the pairs whose measurements differ by over 30%. The plane of lowest toughness was one that is seen to cleave most readily in 36 of 47 crystals."], "members": [{"member": "(1 1 1)", "r2SCAN": 42.8, "PBEsol": 45.1, "RPBE": 37.6, "r2SCAN+rVV10": 45.4}, {"member": "(1 0 0)", "r2SCAN": 48.5, "PBEsol": 50.1, "RPBE": 42.3, "r2SCAN+rVV10": 51.0}, {"member": "(1 1 0)", "note": "From either of two starts, a single point for PBEsol's value kept under half the moments of the state that it repeats, so it may be another magnetic state's. From either of two starts, a single point for RPBE's value kept under half the moments of the state that it repeats, so it may be another magnetic state's. r²SCAN gave the host's atoms at the faces moments of up to 0.61 μB, though the crystal isn't a magnet. It tends to overstate metals' magnetism.", "r2SCAN": 40.8, "PBEsol": 43.1, "RPBE": 36.0, "r2SCAN+rVV10": 43.4}, {"member": "(3 1 1)", "r2SCAN": 41.5, "PBEsol": 43.7, "RPBE": 36.5, "r2SCAN+rVV10": 44.1}, {"member": "(2 1 0)", "r2SCAN": 41.4, "PBEsol": 43.7, "RPBE": 36.5, "r2SCAN+rVV10": 44.0}, {"member": "(2 1 1)", "r2SCAN": 41.2, "PBEsol": 43.4, "RPBE": 36.2, "r2SCAN+rVV10": 43.8}, {"member": "(3 1 0)", "r2SCAN": 43.5, "PBEsol": 45.6, "RPBE": 38.1, "r2SCAN+rVV10": 46.0}], "agreement": {"margin": 0.3, "all methods": {"on_each_member's_sign": {"agree": 7, "disagree": 0}, "on_each_pair's_order": {"agree": 17, "disagree": 0, "too_close_to_tell": 4}}, "PBEsol against r2SCAN": {"on_each_member's_sign": {"agree": 7, "disagree": 0}, "on_each_pair's_order": {"agree": 17, "disagree": 0, "too_close_to_tell": 4}, "mean_difference": 2.14, "mean_absolute_difference_as_percent_of_the_mean_size": 5.0, "mean_absolute_difference_in_changes_between_members_as_percent_of_their_mean_size": 8.9}, "RPBE against r2SCAN": {"on_each_member's_sign": {"agree": 7, "disagree": 0}, "on_each_pair's_order": {"agree": 17, "disagree": 0, "too_close_to_tell": 4}, "mean_difference": -5.21, "mean_absolute_difference_as_percent_of_the_mean_size": 12.2, "mean_absolute_difference_in_changes_between_members_as_percent_of_their_mean_size": 18.6}, "r2SCAN+rVV10 against r2SCAN": {"on_each_member's_sign": {"agree": 7, "disagree": 0}, "on_each_pair's_order": {"agree": 18, "disagree": 0, "too_close_to_tell": 3}, "mean_difference": 2.57, "mean_absolute_difference_as_percent_of_the_mean_size": 6.0, "mean_absolute_difference_in_changes_between_members_as_percent_of_their_mean_size": 1.7}}}, {"quantity": "Griffith's toughness at its least, in MPa√m", "methods_and_checks": ["The work of separation is the energy to part the crystal at a cut, per unit area, and so is the sum of the two new faces' energies. The rigid one moves the two sides apart with no atom relaxed, and the traction is its slope with the opening. r²SCAN relaxed a member in VASP 6.6.1 (a patched build), and any other functional is a single point on its structures, strained to its own lattice but for HSE06 and r²SCAN+rVV10. The main method missed its check against published measurements, most of them taken from abstracts or at second hand: Griffith's toughness was off by 64% (1.3 MPa√m) at the median of 12 measured planes of metallic crystals, and too low in 9, as plastic flow adds to the real one, and the order was right in 60% of the pairs whose measurements differ by over 30%. The plane of lowest toughness was one that is seen to cleave most readily in 36 of 47 crystals."], "members": [{"member": "(1 1 1)", "r2SCAN": 1.8}, {"member": "(1 0 0)", "r2SCAN": 1.96}, {"member": "(1 1 0)", "note": "From either of two starts, a single point for PBEsol's value kept under half the moments of the state that it repeats, so it may be another magnetic state's. From either of two starts, a single point for RPBE's value kept under half the moments of the state that it repeats, so it may be another magnetic state's. r²SCAN gave the host's atoms at the faces moments of up to 0.61 μB, though the crystal isn't a magnet. It tends to overstate metals' magnetism.", "r2SCAN": 1.94}, {"member": "(3 1 1)", "r2SCAN": 1.97}, {"member": "(2 1 0)", "r2SCAN": 1.98}, {"member": "(2 1 1)", "r2SCAN": 1.94}, {"member": "(3 1 0)", "r2SCAN": 1.99}]}]}